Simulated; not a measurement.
{"formula": "Ca2HfTaN4", "space_group": "P2/m", "property": "plasma frequency and Fermi velocity", "method": {"name": "r²SCAN", "program": "The DFT code and BoltzTraP2 26.3.1", "known_error": "In our tests on 28 metals, its plasma frequencies missed the measured ones by 13% in the median and were mostly too high, most of all in the magnets Fe and FeSn, at 1.7 and 2.6 times the measured."}, "notes": ["BoltzTraP2 interpolated the bands from 540 irreducible k-points. The sums over the Fermi surface are at 300 K, without spin–orbit coupling. The plasma frequency is Drude's, unscreened. All electrons are taken to have one mean free path λ, which isn't calculated. Correlations that make electrons heavier are left out."], "structure": {"cell": {"a": 5.576, "b": 3.217, "c": 5.854, "beta": 108.44}, "sites": [["Ca", "1a", 0, 0, 0], ["Ca", "1e", 0.5, 0.5, 0], ["Hf", "1f", 0, 0.5, 0.5], ["Ta", "1g", 0.5, 0, 0.5], ["N", "2m", 0.2456, 0, 0.7116], ["N", "2n", 0.2691, 0.5, 0.2882]], "relaxed_in": "r²SCAN", "starting_structure": "a calculated one from the Alexandria database"}, "values": {"plasma_frequency_eV": 4.45, "rms_fermi_velocity_1e5_m_per_s": 7.05, "resistivity_times_mean_free_path_1e-16_ohm_m2": 17.9, "lowest_plasma_frequency_eV": 4.1, "highest_plasma_frequency_eV": 4.84, "resistivity_times_mean_free_path_along_best_axis_1e-16_ohm_m2": 15.7, "resistivity_times_mean_free_path_along_worst_axis_1e-16_ohm_m2": 20.1}, "ground_state": {"method": "r²SCAN", "program": "dft", "energy_above_hull_meV_per_atom": 2, "magnetic_order": "none"}, "notes_on_the_results": {"notes": ["The plasma frequency is 4.84 eV along b, 4.40 at 3° from a and 4.10 at 3° from the normal to the ab plane, with a root mean square of 4.45. On their own k-mesh, these sums have 0.19 states per eV and atom at the Fermi level.", "The resistivity times λ is 15.7 × 10⁻¹⁶ Ω m² along b, 18.4 normal to the bc plane and 20.1 along c, with a harmonic mean of 17.9."]}, "run_times": {"this_property": ["r²SCAN single point with band energies, 3 runs (8 atoms, 420 k-points): from 8 s (bands at 200 k-points) to 13 s (bands at 320 k-points) on 16 vCPUs (AMD EPYC), summing to 32 s.", "BoltzTraP2, band interpolation and Boltzmann transport, 2 runs (8 atoms, 2 bands): 5 s (200 irreducible k-points) and 5 s (540 irreducible k-points) on 4 vCPUs (AMD EPYC).", "Together these used 9.2 vCPU-minutes."]}}